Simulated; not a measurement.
{"film": "amorphous In–Ga–Zn oxide (In:Ga:Zn = 3:2:1)", "defect": "two H in an oxygen vacancy", "method": "Plane-wave PAW DFT in VASP 6.6.1, with the potentials In_d, Ga_d_GW, Zn, O and H, at 450 eV, in a periodic amorphous cell of about 72 metal atoms, made self-consistent at the one k-point (¼, ¼, ¼). Each run begins with a rough one in PBEsol, which in a charged cell gives a BRMIX warning, as it starts from neutral atoms. Every run is a single point at a structure that r²SCAN relaxed in our DFT code, in a cell that a learned potential had quenched. A defect's structure is a minimum from a search about one site. It needn't be the lowest there, nor its charge the stable one. The cell has one defect for about 100 O, and a uniform background cancels any charge. Its O are matched to the perfect film's by the least movement, which also names any vacant site, and a distance from the defect is from the nearest of that site and its H. r²SCAN and LAK are meta-GGAs, and HSE06 is a screened hybrid. A quadrupole coupling, as NMR sees it, is C_Q = eQV_zz/h, where V_zz is the largest principal value in size of the electric field gradient at the nucleus, with the atoms at rest and no spin. η is that tensor's asymmetry, from 0 to 1, and near 1 the sign of C_Q means little. Q is 2.85783 for ²H, −25.58 for ¹⁷O, 772 for ¹¹⁵In, 107 for ⁷¹Ga and 122 for ⁶⁷Zn, in mb (Pyykkö, Mol. Phys. 116, 1328, 2018), the last good to 8%. The cores are frozen, so their polarisation is left out. The atoms described are any H, any hydroxyl's O, the nearest metal to any H on metal and, where electrons are trapped, the nearby metal or pair of metals whose spheres gain most s electrons in r²SCAN. Beside an H, those must also match the metals that hold the electrons in our DFT code. If that leaves no O or no metal, the most changed one is added, which is that within 4 Å whose 1s level the defect moves most, up or down. In, Ga and Zn count as bonded to O within 2.65, 2.35 and 2.5 Å, and to H within 2.45, 2.2 and 2.25, and H to O within 1.3.", "film's_making": "The film is modelled by 8 cubic, periodic and stoichiometric cells of 174 atoms, with no surface and no hydrogen of their own. A learned potential cooled each from a melt, at 10 K/ps from 1,900 to 700 K, at no pressure. r²SCAN relaxed the cells to zero pressure, though a cube keeps a shear stress of about 1 GPa, and aged them: it put a vacancy (neutral, and +2) or a proton at each O, or a hydride beside each metal atom, relaxed, undid that and relaxed again, and kept any form that was over 0.04 eV lower with no O–O or metal–metal bond. A wider search can still find lower ones. A sputtered or ALD film isn't made so, and its structure may differ.", "known_errors": "Against PySCF's r²SCAN with all electrons in 11 small molecules, the gradients at In, Ga and Zn were on average 10 to 12% too small with the usual potentials, and 2 to 4% with semicore ones, which free the next s and p shells. With either they were about 4% too small at O, and 3% too large at H. In four cells of amorphous InGaZnO₄, semicore potentials raised In's by 10%, Ga's by 9% and Zn's by 4%. No value here is corrected for that. In five defects' cells with the usual potentials, a cutoff of 600 eV or four k-points moved an element's in r²SCAN by under 1% on average. No larger cell was tried, and no second code has repeated a film.", "lab_check": "Against seven measured couplings of Zn, Ga and O in crystalline oxides and hydroxides, r²SCAN's median miss was 20%, which misses our bar of 15%, LAK's 20% and HSE06's 18%. r²SCAN's were 20 to 26% too small at three Ga, 43% at the one Zn, and up to 17% too large at three O. With semicore potentials, which we tried afterwards, its median miss was 18%. We found none at In or H, or in a film.", "series": "Quadrupole couplings: pairs of H in oxygen vacancies in amorphous In–Ga–Zn oxide (In:Ga:Zn = 3:2:1)", "cell": {"name": "cell 1, site 157", "atoms_with_no_defect": "In36 Ga24 Zn12 O102", "side_Å": 13.07, "film's_density_g/cm³": 6.15}, "charge": "+2", "hydrogen_is": "one H on metal and a hydroxyl", "metals_about_the_vacant_site_in_the_perfect_film": "In2GaZn", "atoms_within_4_Å_of_the_defect_or_described_below,_by_their_numbers_in_this_cell,_xyz_in_Å": "the vacant site: 0.23 -0.27 0.33; H 173: 0.00 0.00 0.00; H 174: -0.38 0.82 2.57; O 73: -1.34 0.74 2.30; Ga 48: -1.42 0.63 0.41; O 151: 1.25 0.78 2.88; Zn 70: 1.21 0.19 -1.81; O 125: -0.82 2.55 4.40; In 10: -2.65 2.05 3.37; In 17: 0.12 -2.90 1.08; O 85: -1.34 -0.91 -2.26; O 133: 2.51 1.15 -0.65; O 153: -1.86 2.09 -0.57; O 99: -0.41 -2.04 3.03; In 12: 1.49 -1.16 3.68; O 139: 0.04 -0.48 5.27; In 7: 2.48 1.45 1.39; O 137: -3.04 -0.26 0.27; In 4: 1.52 2.75 4.02; O 110: 1.96 -2.35 1.81; In 0: -1.84 -1.30 4.38; O 127: 0.20 1.42 -2.83; O 77: -1.83 -2.67 0.66; Ga 54: -0.55 1.22 5.79; O 118: 1.53 -1.57 -2.54; Zn 68: -0.54 2.89 -1.77; O 106: -2.47 0.52 5.36; In 19: -2.72 -1.92 -1.10; O 156: 2.15 3.31 2.11; Ga 47: -0.15 -2.25 -2.88; O 79: -0.27 -3.49 -1.52; O 104: 1.25 1.93 5.94; O 171: -3.23 3.43 1.76", "nuclei": [{"nucleus": "²H of atom 173", "is": "an H on metal", "neighbours_(and_how_many_O_each_metal_has)": "Ga at 1.61 Å (3 O), Zn at 2.19 Å (4 O); nearest O at 2.76 and 2.78 Å", "C_Q_MHz": {"r²SCAN": 0.066, "LAK": 0.069, "HSE06": 0.068}, "η": {"r²SCAN": 0.09, "LAK": 0.09, "HSE06": 0.1}}, {"nucleus": "²H of atom 174", "is": "a hydroxyl's H", "neighbours_(and_how_many_O_each_metal_has)": "nearest O at 1.008 and 1.65 Å; its O has Ga at 1.89 Å (3 O), In at 2.13 Å (6 O)", "C_Q_MHz": {"r²SCAN": 0.176, "LAK": 0.174, "HSE06": 0.176}, "η": {"r²SCAN": 0.09, "LAK": 0.1, "HSE06": 0.1}}, {"nucleus": "¹⁷O of atom 73", "is": "a hydroxyl's O", "neighbours_(and_how_many_O_each_metal_has)": "Ga at 1.89 Å (3 O), In at 2.13 Å (6 O); H at 1.008 Å", "from_the_defect_Å": 1.01, "in_the_perfect_film": "Ga at 1.84 Å (4 O), In at 2.04 Å (6 O), In at 2.28 Å (6 O)", "moved_from_there_Å": 0.54, "in_the_perfect_film_in_r²SCAN": {"C_Q_MHz": 5.2, "η": 0.63}, "C_Q_MHz": {"r²SCAN": 5.31, "LAK": 5.13, "HSE06": 5.48}, "η": {"r²SCAN": 0.62, "LAK": 0.74, "HSE06": 0.59}}, {"nucleus": "⁷¹Ga of atom 48", "is": "the nearest metal to an H on metal", "neighbours": "O at 1.81, 1.85 and 1.89 Å; H at 1.61 Å; nearest metal Ga at 3.19 Å", "from_the_defect_Å": 1.61, "in_the_perfect_film": "O at 1.84, 1.85, 1.88 and 1.89 Å; nearest metal Ga at 3.03 Å", "moved_from_there_Å": 0.31, "in_the_perfect_film_in_r²SCAN": {"C_Q_MHz": 19.6, "η": 0.34}, "C_Q_MHz": {"r²SCAN": 20.1, "LAK": 20.1, "HSE06": 20.7}, "η": {"r²SCAN": 0.53, "LAK": 0.52, "HSE06": 0.52}}], "other_atoms_within_4_Å": {"columns": "the atom (and its neighbours), its distance from the defect in Å, C_Q in MHz in the perfect film in r²SCAN, the same here in r²SCAN, LAK and HSE06, and η here in r²SCAN", "rows": ["O 151 (In3) 1.65 5.28 3.14 2.90 3.35 0.27", "Zn 70 (4 O and 1 H, was 4 O) 2.19 19.5 32.3 32.8 32.6 0.41", "O 125 (In3Ga) 2.55 2.16 2.29 2.12 2.41 0.66", "In 10 (6 O) 2.70 -355 -245 -243 -257 0.97", "In 17 (4 O, was 5 O) 2.74 -384 -405 -399 -434 0.36", "O 85 (In2Ga) 2.78 4.58 5.02 4.74 5.19 0.20", "O 133 (InGa2Zn) 2.84 2.53 1.14 1.13 1.21 0.54", "O 153 (InGaZn) 2.85 5.82 5.28 4.85 5.55 0.58", "O 99 (In4) 2.90 -2.10 2.58 2.45 2.67 0.94", "In 12 (6 O) 2.94 205 173 171 181 0.21", "O 139 (In3Ga) 3.02 -3.31 -2.66 -2.55 -2.78 0.97", "In 7 (4 O, was 5 O) 3.03 -340 -195 -193 -206 0.68", "O 137 (InGa2) 3.06 -4.00 4.78 4.46 5.00 0.91", "In 4 (6 O) 3.07 286 295 292 309 0.95", "O 110 (In2Ga) 3.08 5.11 5.35 5.05 5.57 0.61", "In 0 (5 O, was 6 O) 3.15 199 230 227 239 0.43", "O 127 (In2Zn2) 3.18 1.60 1.75 1.67 1.81 0.30", "O 77 (In3) 3.18 5.10 5.80 5.41 6.07 0.17", "Ga 54 (5 O) 3.25 -3.2 4.3 4.5 4.6 0.73", "O 118 (Ga2Zn) 3.35 3.70 3.10 2.90 3.22 0.31", "Zn 68 (4 O) 3.43 33.0 33.6 34.2 34.1 0.60", "O 106 (In2Ga2) 3.50 -3.11 -3.16 -3.01 -3.28 0.97", "In 19 (5 O) 3.51 176 198 198 208 0.39", "O 156 (In3) 3.57 4.64 4.46 3.96 4.79 0.27", "Ga 47 (4 O) 3.65 -15.9 -15.0 -15.1 -15.7 0.52", "O 79 (Ga2) 3.74 4.89 5.34 5.06 5.50 0.14", "O 104 (In3Ga) 3.90 3.17 3.19 2.90 3.45 0.53", "O 171 (In3Zn) 3.95 1.83 1.72 1.64 1.72 0.56"]}, "run_times": ["r²SCAN ground state, with core levels and field gradients, in VASP, 2 runs (174 to 175 atoms): 734 to 779 s each on 16 vCPUs (AMD EPYC, Intel Xeon).", "LAK ground state, with core levels and field gradients, in VASP (175 atoms): 1,108 s on 16 vCPUs (Intel Xeon).", "HSE06 ground state, with core levels and field gradients, in VASP (175 atoms): 4,898 s on 16 vCPUs (Intel Xeon)."]}